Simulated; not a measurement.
{"subject": "Diffusion of Al as an interstitial along the Σ7 (21-30) twin boundary of TaN (WC type)", "series": ["Interstitials diffusing along the Σ7 (21-30) twin boundary of TaN (WC type), in which the moving element changes", "Diffusion of Al as an interstitial along grain boundaries of TaN (WC type), in which the boundary changes"], "method": "Plane-wave PAW r²SCAN, at a cutoff of 510 eV, with no spin–orbit coupling, zero-point energy, tunnelling or entropy. The periodic cell has 208 sites and one defect, 9.7 Å from its images. Its size is fixed, as are the atoms at its second boundary, 13.0 Å away. The perfect crystal's cell has 128 sites, and meshes that are about as dense. The perfect crystal's lowest form was also relaxed in r²SCAN in a cell of 432 sites. That changes its lowest energy by -0.43 eV in r²SCAN, and the segregation energies count from there. PBEsol and RPBE take r²SCAN's change. The perfect crystal's barriers are still the smaller cell's. A learned potential proposed the defect's forms and the hops between them, some of several atoms at once, within about 4.5 Å of the boundary. An optimiser of ours then relaxed on r²SCAN's forces the forms that might be lowest, and the forms and saddles of the lowest routes, aiming at 0.03 eV/Å, on 4 k-points and with a Gaussian smearing of 0.25 eV. Those runs had no spin. For some lesser hop it found only a path that stays under the route's top, and no saddle. Hops in which atoms pass from site to site in a ring round the cell were left out. Each relaxed hop was traced from end to end, in steps that move no atom by more than about 1 Å, so a short one may have no points but its ends and its top. No frequencies were calculated. Each energy is a single point on 23 k-points, with a search for lower electronic states, extrapolated from a smearing of 0.15 eV. There the program solves a few k-points and interpolates to the rest, and the search's trials take a coarser mesh. The other methods are such single points on r²SCAN's deciding structures, on 23 k-points, scaled to their own volume of TaN: PBEsol (480 eV, lengths × 0.9954) and RPBE (480 eV, lengths × 1.0098). Lengths, charges and moments are r²SCAN's. A route is a chain of hops that carries Al on without end, at least partly along the named direction, and its migration barrier is its highest point over that defect's lowest form. Each migration barrier counts from the lowest state in its own cell, so where the boundary binds the mover it can have a higher one than the crystal and still carry more.", "known_errors": "In random cases without a gap, a second search, twice as hard and on another potential, changed the easiest direction's value by 0.03 eV on average (2% of the mean value), and by over 0.1 eV in 4 of 32, and the other direction's by 0.02 eV on average (1% of the mean value), and by over 0.1 eV in 3 of 32. In tests, mostly of metals' grain boundaries, a new search in a cell of about twice the area changed the easiest direction's value by 0.15 eV on average (8% of the mean value), and by over 0.1 eV in 7 of 12, and the other direction's by 0.13 eV on average (6% of the mean value), and by over 0.1 eV in 3 of 11. One ordered boundary or interface at 0 K isn't a real one, which is more disordered and has many routes. ", "lab_check": "Too few measurements could be compared to pass or fail our migration barriers in conducting compounds. The mean error of r²SCAN was 1.56 eV for 3 loosely measured activation energies of guests in films of TiN (205% of their size, with all of ours too high). Such measurements disagree widely, and a film may have open gaps between its grains.", "clean_boundary": {"method": "r²SCAN", "crystal": "WC type", "sigma": 7, "disorientation_deg": 38.21, "energy_J_m2": 2.008, "excess_volume_A": 0.55, "work_of_separation_J_m2": 4.87, "roomiest_hole_radius_A": 2.34, "roomiest_hole_radius_in_the_bulk_A": 1.84, "repeat_in_coincidence_cells": 1, "found_by": "A search of 1,916 trials on interatomic potentials, ranked by the learned PET-MAD, varied the grains' slide, the boundary's number of atoms and its repeat, at the crystal's composition. r²SCAN relaxed the lowest candidates, and this is the lowest of those that ended soundly, or the simplest that ties with it. Another form lies within 3% of its energy.", "parted_faces": "That work of separation is to the faces that its cut leaves. "}, "doubts": ["Some of these results are doubtful; see the notes after them."], "in_the_perfect_crystal": [{"defect": "Al as an interstitial", "searched": {"PET-MAD": {"starts": 39, "forms": 6, "paths": 60}, "r²SCAN": {"forms": 3, "paths": 3, "further_tops_looked_at": 2}}, "forms": [{"form": "A", "Al": {"neighbours_A": {"N": [1.8, 1.8, 1.8]}, "next_atom_beyond_those_A": 2.38, "Voronoi_volume_A3": 8.1, "Bader_charge_e": 1.55}, "over_the_lowest_form_eV": {"r²SCAN": 0.0}}, {"form": "B", "Al": {"neighbours_A": {"N": [1.92, 1.92, 1.92], "Ta": [2.23, 2.27]}, "next_atom_beyond_those_A": 2.95, "Voronoi_volume_A3": 10.4, "Bader_charge_e": 2.26}, "atoms_between_sites": ["Al", "Ta", "Ta"], "host_atoms_well_off_their_sites": 2, "over_the_lowest_form_eV": {"r²SCAN": 0.95}}], "main_hops": [{"hop": 1, "between_forms": ["B", "B"], "atoms_that_move_A": [["Ta", 0.53]], "Ta_at_the_top": {"neighbours_A": {"N": [2.05, 2.15, 2.15, 2.37], "Ta": [2.31, 2.41]}, "next_atom_beyond_those_A": 2.85, "Voronoi_volume_A3": 11.4, "Bader_charge_e": 1.14, "moment_muB": 0.17}, "top_over_its_two_ends_eV": {"r²SCAN": [0.34, 0.34]}, "top_over_the_lowest_form_eV": {"r²SCAN": 1.29}}, {"hop": 2, "between_forms": ["B", "A"], "atoms_that_move_A": [["Al", 1.84], ["Ta", 1.41], ["Ta", 0.99]], "Al_at_the_top": {"neighbours_A": {"N": [1.76, 1.76]}, "next_atom_beyond_those_A": 2.27, "Voronoi_volume_A3": 9.8, "Bader_charge_e": 1.82}, "top_over_its_two_ends_eV": {"r²SCAN": [1.78, 2.73]}, "top_over_the_lowest_form_eV": {"r²SCAN": 2.73}}], "lowest_route_in_any_direction": {"hops_in_a_repeat": 3, "repeat_A": 2.94, "highest_hop": 2, "migration_barrier_eV": {"r²SCAN": 2.73, "PBEsol": 2.67, "RPBE": 2.27}}}], "at_the_boundary": [{"defect": "Al as an interstitial", "searched": {"PET-MAD": {"starts": 140, "forms": 44, "paths": 708}, "r²SCAN": {"forms": 13, "paths": 6, "further_tops_looked_at": 22}}, "forms": [{"form": "A", "Al": {"height_A": 0.18, "neighbours_A": {"N": [1.84, 1.85]}, "next_atom_beyond_those_A": 2.55, "Voronoi_volume_A3": 12.3}, "atoms_between_sites": ["Al", "N"], "host_atoms_well_off_their_sites": 1, "over_the_lowest_form_eV": {"r²SCAN": 0.0}}, {"form": "B", "Al": {"height_A": 1.31, "neighbours_A": {"N": [2.09, 2.09]}, "next_atom_beyond_those_A": 2.41, "Voronoi_volume_A3": 12.9, "Bader_charge_e": 0.71}, "over_the_lowest_form_eV": {"r²SCAN": 0.96}}, {"form": "C", "Al": {"height_A": 0.02, "neighbours_A": {"N": [1.84, 1.85, 1.85]}, "next_atom_beyond_those_A": 2.32, "Voronoi_volume_A3": 9.6, "Bader_charge_e": 2.37}, "atoms_between_sites": ["Al", "Ta"], "host_atoms_well_off_their_sites": 1, "over_the_lowest_form_eV": {"r²SCAN": 2.02}}], "main_hops": [{"hop": 1, "between_forms": ["B", "B"], "atoms_that_move_A": [["Al", 2.88]], "Al_at_the_top": {"height_A": 1.21, "neighbours_A": {"N": [1.87]}, "next_atom_beyond_those_A": 2.35, "Voronoi_volume_A3": 14.4, "Bader_charge_e": 1.03}, "top_over_its_two_ends_eV": {"r²SCAN": [0.79, 0.79]}, "top_over_the_lowest_form_eV": {"r²SCAN": 1.75}}, {"hop": 2, "between_forms": ["B", "C"], "atoms_that_move_A": [["Al", 3.05], ["Ta", 1.68]], "Al_at_the_top": {"height_A": 0.76, "neighbours_A": {"N": [1.9, 2.04]}, "next_atom_beyond_those_A": 2.4, "Voronoi_volume_A3": 12.7, "Bader_charge_e": 1.58}, "top_over_its_two_ends_eV": {"r²SCAN": [6.9, 5.84]}, "top_over_the_lowest_form_eV": {"r²SCAN": 7.86}}], "lowest_route_along_[0001]": {"hops_in_a_repeat": 1, "repeat_A": {"[0001]": 2.88, "[4-510]": 0.0}, "highest_hop": 1, "migration_barrier_eV": {"r²SCAN": 1.75, "PBEsol": 1.64, "RPBE": 1.52}}, "lowest_route_along_[4-510]": {"hops_in_a_repeat": 3, "repeat_A": {"[0001]": 2.88, "[4-510]": 7.77}, "highest_hop": 2, "migration_barrier_eV": {"r²SCAN": 7.86, "PBEsol": 7.61, "RPBE": 7.18}}}], "result": {"in the perfect crystal": {"migration_barrier_eV": {"r²SCAN": 2.73, "PBEsol": 2.67, "RPBE": 2.27}}, "along [0001]": {"migration_barrier_eV": {"r²SCAN": 1.75, "PBEsol": 1.64, "RPBE": 1.52}}, "along [4-510]": {"migration_barrier_eV": {"r²SCAN": 7.86, "PBEsol": 7.61, "RPBE": 7.18}}, "segregation_energy_eV_negative_if_bound": {"r²SCAN": -7.69, "PBEsol": -7.5, "RPBE": -7.25}, "easiest_top_over_the_lowest_state_in_the_perfect_crystal_eV": {"r²SCAN": -5.94, "PBEsol": -5.85, "RPBE": -5.72}, "easiest_direction_less_the_perfect_crystal_eV": {"r²SCAN": -0.97, "PBEsol": -1.03, "RPBE": -0.75}, "agreement": "The methods agree on the sign. In r²SCAN, PBEsol and RPBE the migration barrier is lower along the boundary. They span 0.28 eV, or 27% of the largest.", "with_the_segregation_energy_counted": {"about": "That difference plus the segregation energy is the change in the activation energy of the flux that this defect carries, while it's dilute and in equilibrium with the perfect crystal. A strongly bound one soon fills its sites, and then gains less. Another defect may carry more.", "easiest_direction_less_the_perfect_crystal_eV": {"r²SCAN": -8.66, "PBEsol": -8.52, "RPBE": -7.99}, "agreement": "The methods agree on the sign. In r²SCAN, PBEsol and RPBE that flux has a lower activation energy along the boundary. They span 0.67 eV, or 8% of the largest."}, "log10_rates": {"about": "The common logarithm of (kT/h) exp(−E/kT), per second, with that migration barrier as E. The prefactor is assumed, and entropies and correlation are left out, so it may be off by a few powers of ten. It's for a defect that is already there.", "at_100_C": {"easiest direction": {"r²SCAN": -10.7, "PBEsol": -9.3, "RPBE": -7.6, "spread": 3.1}, "perfect crystal": {"r²SCAN": -24.0, "PBEsol": -23.2, "RPBE": -17.8, "spread": 6.2}}, "at_400_C": {"easiest direction": {"r²SCAN": 0.0, "PBEsol": 0.9, "RPBE": 1.8, "spread": 1.8}, "perfect crystal": {"r²SCAN": -7.3, "PBEsol": -6.8, "RPBE": -3.8, "spread": 3.5}}}}, "structures": {"of": "Al as an interstitial, at the boundary, relaxed in r²SCAN", "cell_A": [[5.7695, 7.7693, 0.0], [-5.7695, 7.7693, 0.0], [0.0, 0.0, 26.0802]], "boundary_at_z_A": 13.04, "symbols": "Ta N Ta Ta N N Ta Ta N Ta Ta N N Ta Ta N Ta Ta N N Ta Ta N Ta Ta N N Ta N Ta N Ta N Ta N Ta N Ta N Ta N Ta N Ta N Ta N Ta N N Ta Ta N Ta N Ta N Ta N Ta N Ta N Ta N Ta N Ta N Ta N Ta N N Ta N Ta N Ta N Ta N Ta N Ta N Ta N Ta N Ta N Ta N N Ta Ta N Ta N Ta N Ta N Ta N Ta N Ta N Ta N Ta N Ta N Ta N N Ta N Ta N Ta N Ta N Ta N Ta N Ta N Ta N Ta N Ta N N Ta Ta N Ta N Ta N Ta N Ta N Ta N Ta N Ta N Ta N Ta N Ta N N Ta N Ta N Ta N Ta N Ta N Ta N Ta N Ta N Ta N Ta N N Ta Ta N Ta N Ta N Ta N Ta N Ta N Ta N Ta N Ta N Ta N Ta N Al", "lowest_form_A": [[-1.44, 10.6, 0.33], [-1.44, 12.62, 1.13], [-1.44, 14.56, 1.42], [-1.44, 12.93, 24.48], [-1.44, 9.42, 24.72], [-2.88, 11.55, 25.09], [-2.88, 7.93, 25.13], [1.44, 2.83, 0.33], [1.44, 4.85, 1.13], [1.44, 6.79, 1.42], [1.44, 5.16, 24.48], [1.44, 1.65, 24.72], [0.0, 3.78, 25.09], [0.0, 0.16, 25.13], [1.44, 10.6, 0.33], [1.44, 12.62, 1.13], [1.44, 14.56, 1.42], [1.44, 12.93, 24.48], [1.44, 9.42, 24.72], [0.0, 11.55, 25.09], [0.0, 7.93, 25.13], [4.33, 10.6, 0.33], [4.33, 12.62, 1.13], [4.33, 14.56, 1.42], [4.33, 12.93, 24.48], [4.33, 9.42, 24.72], [2.88, 11.55, 25.09], [2.88, 7.93, 25.13], [-1.44, 10.39, 2.39], [-2.88, 11.98, 2.53], [-1.44, 15.44, 3.28], [-2.88, 9.25, 3.46], [-1.44, 12.62, 4.13], [-2.88, 14.28, 4.4], [-1.44, 9.82, 5.07], [-2.88, 11.5, 5.4], [-1.44, 14.83, 6.02], [-2.88, 8.72, 6.34], [-1.44, 12.07, 6.97], [-2.88, 13.74, 7.3], [-1.44, 9.3, 7.93], [-2.88, 10.97, 8.26], [-1.44, 14.3, 8.89], [-2.88, 8.17, 9.21], [-1.45, 11.71, 9.64], [-2.88, 13.19, 10.18], [-1.43, 8.49, 10.72], [-1.4, 10.41, 11.14], [-1.47, 13.86, 11.68], [0.0, 6.86, 14.06], [-2.87, 15.41, 12.05], [-1.45, 12.7, 13.37], [-1.42, 10.58, 14.32], [-1.37, 8.53, 14.54], [-1.44, 12.89, 15.46], [-2.88, 11.32, 15.71], [-1.45, 7.81, 16.43], [-2.88, 14.05, 16.57], [-1.44, 10.68, 17.25], [-2.89, 9.01, 17.52], [-1.44, 13.48, 18.18], [-2.89, 11.8, 18.52], [-1.44, 8.48, 19.13], [-2.89, 14.58, 19.45], [-1.44, 11.26, 20.09], [-2.89, 9.59, 20.41], [-1.44, 14.02, 21.05], [-2.89, 12.37, 21.4], [-1.44, 9.05, 21.99], [-2.89, 15.14, 22.31], [-1.44, 11.71, 22.81], [-2.88, 10.18, 23.32], [-1.44, 14.82, 23.83], [1.44, 2.62, 2.39], [0.0, 4.21, 2.54], [1.44, 7.67, 3.27], [0.0, 1.48, 3.46], [1.44, 4.85, 4.13], [0.0, 6.51, 4.41], [1.44, 2.05, 5.08], [0.0, 3.73, 5.4], [1.44, 7.06, 6.02], [0.0, 0.96, 6.35], [1.44, 4.3, 6.98], [0.0, 5.96, 7.3], [1.44, 1.53, 7.94], [0.0, 3.21, 8.29], [1.44, 6.53, 8.88], [0.01, 0.41, 9.23], [1.45, 3.94, 9.65], [0.0, 5.41, 10.25], [1.42, 0.73, 10.74], [1.39, 2.66, 11.16], [1.49, 6.11, 11.68], [0.05, 4.0, 12.06], [0.02, 7.65, 12.04], [1.41, 5.03, 13.44], [1.43, 2.86, 14.3], [1.38, 0.85, 14.57], [1.46, 5.1, 15.52], [-0.01, 3.52, 15.63], [1.44, 0.05, 16.41], [0.0, 6.26, 16.54], [1.44, 2.91, 17.25], [-0.01, 1.24, 17.51], [1.44, 5.71, 18.18], [-0.0, 4.03, 18.5], [1.44, 0.71, 19.12], [-0.0, 6.81, 19.44], [1.44, 3.49, 20.09], [-0.0, 1.82, 20.4], [1.44, 6.26, 21.05], [-0.0, 4.6, 21.4], [1.44, 1.28, 21.99], [-0.0, 7.37, 22.32], [1.44, 3.94, 22.81], [-0.0, 2.41, 23.32], [1.44, 7.05, 23.83], [1.44, 10.39, 2.39], [0.0, 11.98, 2.53], [1.44, 15.44, 3.28], [0.0, 9.25, 3.46], [1.44, 12.62, 4.13], [0.0, 14.28, 4.41], [1.44, 9.82, 5.08], [0.0, 11.5, 5.4], [1.44, 14.83, 6.03], [0.0, 8.73, 6.35], [1.45, 12.06, 7.0], [0.0, 13.73, 7.31], [1.44, 9.3, 7.95], [0.0, 10.98, 8.28], [1.44, 14.27, 8.91], [0.0, 8.18, 9.21], [1.45, 11.63, 9.74], [0.0, 13.16, 10.24], [1.44, 8.51, 10.74], [1.46, 10.4, 11.39], [1.45, 13.91, 11.69], [-0.04, 11.73, 12.04], [-0.01, 15.38, 12.08], [1.44, 12.69, 13.38], [1.43, 10.64, 14.19], [1.44, 8.67, 14.44], [1.43, 12.89, 15.46], [0.0, 11.29, 15.62], [1.45, 7.85, 16.37], [-0.01, 14.02, 16.57], [1.44, 10.67, 17.21], [0.0, 9.01, 17.5], [1.44, 13.47, 18.18], [0.0, 11.8, 18.5], [1.44, 8.48, 19.12], [-0.0, 14.58, 19.45], [1.44, 11.25, 20.09], [-0.0, 9.59, 20.4], [1.44, 14.02, 21.05], [0.0, 12.36, 21.4], [1.44, 9.05, 21.98], [-0.0, 15.14, 22.32], [1.44, 11.71, 22.81], [0.0, 10.18, 23.32], [1.44, 14.82, 23.83], [4.33, 10.39, 2.39], [2.88, 11.98, 2.54], [4.33, 15.44, 3.28], [2.89, 9.25, 3.47], [4.33, 12.62, 4.13], [2.89, 14.28, 4.41], [4.33, 9.82, 5.08], [2.89, 11.5, 5.41], [4.33, 14.82, 6.02], [2.89, 8.73, 6.35], [4.33, 12.06, 7.0], [2.89, 13.73, 7.32], [4.34, 9.3, 7.96], [2.89, 10.96, 8.32], [4.33, 14.27, 8.9], [2.89, 8.2, 9.23], [4.33, 11.63, 9.74], [2.89, 13.16, 10.26], [4.34, 8.52, 10.76], [4.33, 10.42, 11.41], [4.3, 13.93, 11.7], [2.89, 11.76, 12.08], [2.87, 15.47, 12.07], [4.33, 12.73, 13.41], [4.34, 10.67, 14.19], [4.31, 8.72, 14.48], [4.3, 12.86, 15.5], [2.88, 11.29, 15.6], [4.32, 7.85, 16.36], [2.88, 14.01, 16.58], [4.33, 10.67, 17.22], [2.88, 9.02, 17.49], [4.33, 13.47, 18.18], [2.88, 11.79, 18.5], [4.32, 8.48, 19.12], [2.88, 14.58, 19.45], [4.33, 11.25, 20.09], [2.88, 9.59, 20.4], [4.33, 14.02, 21.05], [2.88, 12.36, 21.39], [4.33, 9.05, 21.98], [2.88, 15.14, 22.32], [4.33, 11.71, 22.81], [2.88, 10.18, 23.32], [4.33, 14.82, 23.83], [-2.87, 10.3, 13.22]], "top_of_the_easiest_route_A": [[-1.44, 10.6, 0.33], [-1.44, 12.62, 1.13], [-1.44, 14.56, 1.42], [-1.44, 12.93, 24.48], [-1.44, 9.42, 24.72], [-2.88, 11.55, 25.09], [-2.88, 7.93, 25.13], [1.44, 2.83, 0.33], [1.44, 4.85, 1.13], [1.44, 6.79, 1.42], [1.44, 5.16, 24.48], [1.44, 1.65, 24.72], [0.0, 3.78, 25.09], [0.0, 0.16, 25.13], [1.44, 10.6, 0.33], [1.44, 12.62, 1.13], [1.44, 14.56, 1.42], [1.44, 12.93, 24.48], [1.44, 9.42, 24.72], [0.0, 11.55, 25.09], [0.0, 7.93, 25.13], [4.33, 10.6, 0.33], [4.33, 12.62, 1.13], [4.33, 14.56, 1.42], [4.33, 12.93, 24.48], [4.33, 9.42, 24.72], [2.88, 11.55, 25.09], [2.88, 7.93, 25.13], [-1.44, 10.37, 2.39], [-2.88, 11.96, 2.54], [-1.44, 15.41, 3.28], [-2.88, 9.22, 3.46], [-1.44, 12.58, 4.14], [-2.88, 14.24, 4.41], [-1.44, 9.77, 5.08], [-2.88, 11.45, 5.41], [-1.44, 14.78, 6.03], [-2.88, 8.67, 6.36], [-1.44, 12.0, 6.99], [-2.88, 13.67, 7.3], [-1.44, 9.22, 7.95], [-2.89, 10.88, 8.29], [-1.44, 14.21, 8.88], [-2.89, 8.1, 9.23], [-1.44, 11.56, 9.68], [-2.89, 13.08, 10.2], [-1.44, 8.38, 10.74], [-1.44, 10.28, 11.25], [-1.44, 13.76, 11.57], [-2.92, 11.62, 11.97], [-2.88, 15.28, 12.09], [-1.44, 12.36, 13.17], [-1.44, 10.58, 14.26], [-1.44, 8.67, 14.48], [-1.44, 12.98, 15.39], [-2.89, 11.36, 15.6], [-1.44, 7.91, 16.37], [-2.9, 14.11, 16.61], [-1.44, 10.74, 17.2], [-2.89, 9.09, 17.5], [-1.44, 13.53, 18.18], [-2.88, 11.85, 18.49], [-1.44, 8.54, 19.11], [-2.88, 14.64, 19.45], [-1.44, 11.3, 20.08], [-2.88, 9.63, 20.4], [-1.44, 14.06, 21.04], [-2.88, 12.4, 21.39], [-1.44, 9.08, 21.98], [-2.88, 15.17, 22.31], [-1.44, 11.73, 22.81], [-2.88, 10.2, 23.32], [-1.44, 14.82, 23.82], [1.44, 2.6, 2.39], [0.0, 4.19, 2.54], [1.44, 7.64, 3.28], [0.0, 1.45, 3.47], [1.44, 4.81, 4.14], [0.0, 6.47, 4.41], [1.44, 2.0, 5.08], [0.0, 3.68, 5.41], [1.44, 7.0, 6.03], [0.0, 0.9, 6.36], [1.44, 4.23, 6.99], [0.0, 5.9, 7.31], [1.44, 1.45, 7.96], [-0.0, 3.12, 8.31], [1.44, 6.44, 8.9], [-0.0, 0.34, 9.25], [1.43, 3.78, 9.71], [-0.0, 5.31, 10.23], [1.42, 0.64, 10.77], [1.42, 2.55, 11.35], [1.45, 6.06, 11.64], [-0.0, 3.94, 12.03], [0.01, 7.55, 12.08], [1.45, 4.88, 13.33], [1.44, 2.9, 14.22], [1.41, 0.97, 14.48], [1.47, 5.22, 15.42], [0.01, 3.66, 15.62], [1.44, 0.16, 16.38], [0.0, 6.34, 16.55], [1.45, 2.98, 17.21], [-0.0, 1.33, 17.5], [1.44, 5.76, 18.18], [0.0, 4.1, 18.49], [1.44, 0.77, 19.11], [-0.0, 6.87, 19.44], [1.44, 3.53, 20.08], [0.0, 1.86, 20.4], [1.44, 6.29, 21.04], [0.0, 4.63, 21.39], [1.44, 1.31, 21.98], [0.0, 7.4, 22.31], [1.44, 3.96, 22.81], [0.0, 2.43, 23.32], [1.44, 7.05, 23.82], [1.44, 10.37, 2.39], [0.0, 11.96, 2.54], [1.44, 15.41, 3.28], [0.0, 9.22, 3.46], [1.44, 12.58, 4.14], [0.0, 14.24, 4.41], [1.44, 9.77, 5.08], [0.0, 11.45, 5.41], [1.44, 14.77, 6.03], [0.0, 8.67, 6.36], [1.44, 12.0, 6.99], [0.0, 13.67, 7.3], [1.45, 9.22, 7.96], [0.0, 10.88, 8.29], [1.44, 14.2, 8.9], [0.0, 8.1, 9.23], [1.45, 11.55, 9.71], [0.0, 13.08, 10.2], [1.46, 8.41, 10.77], [1.47, 10.32, 11.35], [1.43, 13.82, 11.64], [0.03, 11.62, 11.97], [-0.01, 15.28, 12.09], [1.43, 12.65, 13.33], [1.45, 10.68, 14.22], [1.48, 8.74, 14.48], [1.41, 12.99, 15.42], [0.0, 11.36, 15.6], [1.45, 7.92, 16.38], [0.02, 14.11, 16.61], [1.44, 10.75, 17.21], [0.0, 9.09, 17.5], [1.45, 13.53, 18.18], [0.0, 11.85, 18.49], [1.44, 8.54, 19.11], [0.0, 14.64, 19.45], [1.44, 11.3, 20.08], [0.0, 9.63, 20.4], [1.44, 14.06, 21.04], [0.0, 12.4, 21.39], [1.44, 9.08, 21.98], [0.0, 15.17, 22.31], [1.44, 11.73, 22.81], [0.0, 10.2, 23.32], [1.44, 14.82, 23.82], [4.33, 10.37, 2.39], [2.88, 11.96, 2.54], [4.33, 15.41, 3.28], [2.88, 9.22, 3.47], [4.33, 12.58, 4.14], [2.88, 14.24, 4.41], [4.33, 9.77, 5.09], [2.88, 11.45, 5.41], [4.33, 14.77, 6.03], [2.88, 8.67, 6.36], [4.33, 12.0, 7.0], [2.88, 13.66, 7.31], [4.33, 9.23, 7.97], [2.89, 10.89, 8.31], [4.33, 14.2, 8.9], [2.89, 8.11, 9.25], [4.33, 11.55, 9.73], [2.89, 13.08, 10.23], [4.33, 8.44, 10.79], [4.33, 10.35, 11.41], [4.33, 13.85, 11.63], [2.89, 11.71, 12.03], [2.88, 15.32, 12.08], [4.33, 12.76, 13.36], [4.33, 10.86, 14.18], [4.33, 9.02, 14.57], [4.33, 13.02, 15.45], [2.88, 11.43, 15.62], [4.33, 7.95, 16.41], [2.88, 14.11, 16.55], [4.33, 10.77, 17.21], [2.88, 9.1, 17.5], [4.33, 13.54, 18.17], [2.88, 11.86, 18.49], [4.33, 8.54, 19.12], [2.89, 14.64, 19.44], [4.33, 11.3, 20.08], [2.88, 9.63, 20.4], [4.33, 14.06, 21.04], [2.88, 12.4, 21.39], [4.33, 9.08, 21.98], [2.88, 15.17, 22.31], [4.33, 11.73, 22.81], [2.88, 10.2, 23.32], [4.33, 14.82, 23.82], [4.32, 6.69, 14.25]]}, "notes_on_the_results": {"doubts": ["For Al as an interstitial, at the boundary: its lowest form also has N of the clean cell over 0.7 Å from any site, as when the guest pushes an atom aside or takes its place. The relaxed hops of its routes don't pass that form, so its barriers assume equilibrium between the forms, and leaving it may take more."]}, "run_times": ["search for forms and paths on the learned potential PET-MAD, 2 runs (209 atoms): 87 to 3,791 s each on 16 vCPUs (AMD EPYC 9755, Intel Xeon).", "force constants on the learned potential PET-MAD, from which DFT's optimiser starts, 12 runs (209 atoms): 51 to 213 s each on 8 vCPUs (AMD EPYC, AMD EPYC 9755, Intel Xeon).", "r²SCAN relaxations of forms, paths and saddles in the DFT code, 16 runs (209 atoms): 29 to 363 s each on one H100.", "search for forms and paths on the learned potential PET-MAD, 23 runs (129 to 209 atoms): 2 to 4,264 s each on 8 vCPUs (AMD EPYC, AMD EPYC 9755, Intel Xeon).", "r²SCAN single point, with a search for lower electronic states, in the DFT code, 12 runs (129 to 433 atoms): 38 to 129 s each on one H100.", "PBEsol stresses of the perfect crystal, for its lattice, in the DFT code (2 atoms): 7 s on 16 vCPUs (AMD EPYC).", "PBEsol single point, with a search for lower electronic states, in the DFT code, 5 runs (129 to 209 atoms): 25 to 40 s each on one H100.", "RPBE stresses of the perfect crystal, for its lattice, in the DFT code (2 atoms): 10 s on 16 vCPUs (AMD EPYC).", "RPBE single point, with a search for lower electronic states, in the DFT code, 5 runs (129 to 209 atoms): 28 to 55 s each on one H100.", "r²SCAN single point, with a search for lower electronic states, in the DFT code, 2 runs (128 to 208 atoms): 491 to 4,713 s each on 16 vCPUs (AMD EPYC, AMD EPYC 9755).", "PBEsol single point, with a search for lower electronic states, in the DFT code, 2 runs (128 to 208 atoms): 308 to 1,397 s each on 16 vCPUs (AMD EPYC, Intel Xeon 6975P-C).", "RPBE single point, with a search for lower electronic states, in the DFT code, 2 runs (128 to 208 atoms): 261 to 1,373 s each on 16 vCPUs (AMD EPYC, Intel Xeon 6975P-C).", "r²SCAN relaxations of forms, paths and saddles in the DFT code, 8 runs (129 atoms): 327 to 4,635 s each on 8 vCPUs (AMD EPYC 9755).", "r²SCAN relaxation (129 atoms): 221 s on 8 vCPUs (AMD EPYC).", "r²SCAN relaxation (433 atoms): 32 s on one H100."]}